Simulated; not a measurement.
{"formula": "SrMg4Ir2", "space_group": "P4_2/mnm", "property": "relaxed structure and formation energy", "method": {"name": "r²SCAN", "program": "our DFT code", "known_error": "On alloys and other crystals with few anions or none in our tests, it missed measured formation enthalpies by 0.05 eV per atom and volumes by 1.5% on average. Its competing phases and elements may have used any of our builds. Put on one zero, their energies agreed within 0.13 meV per atom in nine of ten, but about one magnetic run in fifty ended in another state."}, "notes": ["A learned potential took the relaxation's first steps, and DFT finished it. No distortion of lower symmetry was looked for, except any that an order of spins or orbitals brings, so the crystal may be unstable against one.", "The values with spin–orbit coupling rest on a further run, with no atom moved. All the others leave it out. In our tests on six compounds, our DFT code and VASP differed by 0.01 eV per atom on average in the coupling's effect on the formation energy.", "The hull is built from a list of measured and predicted phases of these elements, in the same method. Most of those were relaxed by a learned potential and then loosely by DFT, which in a few left the potential's cell as it was.", "In our tests the cohesive energies of 22 transition metals missed by 0.4 eV per atom on average, and a compound carries its elements' errors in proportion.", "The states at the Fermi level are averaged over about 0.1 eV.", "The formation energy is relative to fcc Sr (ferromagnetic in r²SCAN, unlike the real metal; the moments lower that metal by about 8 meV per Sr atom), hcp Mg and fcc Ir.", "Our list of phases has no other structure of this formula, so none was compared."], "values": {"formation_energy_eV_per_atom": -0.286, "energy_above_hull_meV_per_atom": 58, "cohesive_energy_eV_per_atom": 3.56, "band_gap_eV": 0.0, "states_at_fermi_level_per_eV_per_atom": 0.37, "unenhanced_sommerfeld_coefficient_mJ_per_K2_per_mol_of_atoms": 0.87, "density_g_per_cm3": 6.53, "volume_Å3_per_atom": 20.68, "magnetic_order": "none", "formation_energy_with_spin_orbit_eV_per_atom": -0.26, "band_gap_with_spin_orbit_eV": 0.0, "states_at_fermi_level_with_spin_orbit_per_eV_per_atom": 0.41, "dimensions_of_bonding": 3, "is_polar": false, "nearest_neighbours_Å": {"Mg–Ir": 2.69, "Sr–Ir": 3.16}, "neighbours": {"Sr": "6 Ir (2 at 3.16 and 4 at 3.40 Å) and 12 Mg (8 at 3.54 and 4 at 3.65 Å)", "Mg": "3 Ir (2 at 2.69 and 1 at 2.71 Å), 6 Mg (1 at 2.83, 4 at 3.08 and 1 at 3.10 Å) and 3 Sr (2 at 3.54 and 1 at 3.65 Å)", "Ir": "6 Mg (4 at 2.69 and 2 at 2.71 Å) and 3 Sr (1 at 3.16 and 2 at 3.40 Å)"}, "lowest_mixture_of_other_formulas": [{"formula": "Mg3Ir", "space_group": "P6_3cm", "share_of_atoms": 0.571, "formation_energy_eV_per_atom": -0.35, "structure_is_from": "the Materials Project"}, {"formula": "SrMg2Ir", "space_group": "Cmcm", "share_of_atoms": 0.286, "formation_energy_eV_per_atom": -0.323, "structure_is_from": "OQMD"}, {"formula": "SrIr", "space_group": "P6_3/mmc", "share_of_atoms": 0.143, "formation_energy_eV_per_atom": -0.361, "structure_is_by_analogy": true}], "energy_above_that_mixture_meV_per_atom": 58}, "structure": {"cell": {"a": 8.183, "c": 4.323}, "sites": [["Sr", "2a", 0, 0, 0], ["Mg", "8i", 0.1685, 0.5872, 0], ["Ir", "4f", 0.2729, 0.2729, 0]], "relaxed_in": "r²SCAN", "before_relaxation": {"source": "a calculated one from the Alexandria database", "space_group": "P4_2/mnm", "cell": {"a": 8.252, "c": 4.352}, "sites": [["Sr", "2a", 0, 0, 0], ["Mg", "8i", 0.1696, 0.5866, 0], ["Ir", "4f", 0.2738, 0.2738, 0]]}}, "notes_on_the_results": {"notes": ["No lower state came from starting with parallel or opposed spins."]}, "run_times": {"relaxation_and_ground_state": ["The learned potential PET-MAD, first guess at the structure, which DFT may not use (14 atoms): 14 s on 4 vCPUs (AMD EPYC).", "Our DFT code, r²SCAN single point, 8 runs (14 atoms): from 9 s (32 k-points, spin-polarised) to 24 s (108 k-points, spin-polarised, light settings) on 4 vCPUs (AMD EPYC), summing to 1.8 min.", "Our DFT code, r²SCAN single point, 3 runs (28 atoms, spin-polarised, light settings): from 14 s to 19 s (both of those: 54 k-points) on 16 vCPUs (AMD EPYC), summing to 49 s.", "Our DFT code, r²SCAN relaxation (14 atoms, 160 k-points, 5 steps): 12 s on 16 vCPUs (AMD EPYC).", "Our DFT code, r²SCAN single point with band energies (14 atoms, 160 k-points, bands at 103 k-points): 14 s on 16 vCPUs (AMD EPYC).", "Our DFT code, r²SCAN single point with density of states (14 atoms, 64 k-points, 512-point k-mesh for the density of states): 9 s on 16 vCPUs (AMD EPYC).", "Our DFT code, r²SCAN+SOC single point with density of states (14 atoms, 64 k-points, 512-point k-mesh for the density of states): 26 s on 16 vCPUs (AMD EPYC).", "Together these used 38 vCPU-minutes."]}}